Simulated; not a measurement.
{"formula": "AgMnP2S6", "space_group": "C2", "property": "shifts of the vibrations at Γ with pressure", "method": {"name": "harmonic modes at Γ, from force constants by displacements in r²SCAN+rVV10, in cells with 1% less and more volume, with the shape and atoms relaxed, in the same magnetic order", "program": "The DFT code, with our own scripts for the modes and their slopes", "known_error": "We haven't tested a magnet's slopes against measurement, but in 14 insulators without moments, half of 62 measured slopes, all under 10 cm⁻¹ per GPa, were met within 0.4."}, "notes": ["A Grüneisen parameter is −d ln ν/d ln V, and a slope is that times the frequency over the bulk modulus, both at zero pressure and 0 K.", "Under 50 cm⁻¹ neither a Grüneisen parameter nor a slope counts as a value, since a small error in the forces can change them much.", "In our tests, two codes' Grüneisen parameters differed by up to 0.15 for lines above 170 cm⁻¹, and mostly by up to 0.4 for those from 90 to 150, and none under 90 was compared. For a line near 90 cm⁻¹ that pressure softens fast, they were −5.9 and −4.4.", "Polar modes are taken at their transverse frequencies.", "In our tests on 20 non-magnetic metals in r²SCAN, 1.5 times the k-points along each axis changed the highest line's Grüneisen parameter by 3% or less in 18, and by 10 and 14% in the other two.", "The cell's angles change too, so the axes' changes needn't add up to the volume's.", "The k-points can move a metal's low modes far: in our tests a denser mesh raised one by half in one metal, and made a large imaginary one real in another.", "Wavevectors q are in the reciprocal axes of the conventional cell.", "The remaining notes are on the crystal's structure and ground state.", "r²SCAN+rVV10 can choose the wrong magnetic order, or give one to a crystal that really has none."], "caution": "The crystal's structure or ground state is in some doubt; see the notes after the results.", "structure": {"cell": {"a": 5.968, "b": 10.615, "c": 6.728, "beta": 104.98}, "sites": [["Ag", "2a", 0, 0, 0], ["Mn", "2a", 0, 0.6768, 0], ["P", "4c", 0.0562, 0.3384, 0.1695], ["S", "4c", 0.2208, 0.5032, 0.2541], ["S", "4c", 0.2351, 0.6829, 0.7574], ["S", "4c", 0.2421, 0.3199, 0.7429]], "relaxed_in": "r²SCAN+rVV10", "starting_structure": "a calculated one, made by putting other elements into a structure from the Materials Project or the Crystallography Open Database and relaxing it with the learned potential PET-OMat"}, "values": {"highest_mode_slope_cm-1_per_GPa": 3.9, "highest_mode_gruneisen_parameter": 0.17, "least_gruneisen_parameter_of_modes_from_50_cm-1": 0.1, "modes": [{"frequency_cm-1": 31, "symmetry": "B", "allowed_in": "Raman and infrared", "gruneisen_parameter": null, "slope_cm-1_per_GPa": null, "kinetic_energy_and_motion": "S 64%, Ag 20%"}, {"frequency_cm-1": 51, "symmetry": "B", "allowed_in": "Raman and infrared", "gruneisen_parameter": 0.7, "slope_cm-1_per_GPa": 1.3, "kinetic_energy_and_motion": "Ag 65%, S 18%"}, {"frequency_cm-1": 70, "symmetry": "A", "allowed_in": "Raman and infrared", "gruneisen_parameter": 0.8, "slope_cm-1_per_GPa": 2.1, "kinetic_energy_and_motion": "Ag 69%, S 15%"}, {"frequency_cm-1": 93, "symmetry": "B", "allowed_in": "Raman and infrared", "gruneisen_parameter": 0.6, "slope_cm-1_per_GPa": 2.3, "kinetic_energy_and_motion": "Ag 49%, S 42%"}, {"frequency_cm-1": 116, "symmetry": "A", "allowed_in": "Raman and infrared", "gruneisen_parameter": 0.8, "slope_cm-1_per_GPa": 3.6, "kinetic_energy_and_motion": "S 71%, Mn 17%"}, {"frequency_cm-1": 137, "symmetry": "A", "allowed_in": "Raman and infrared", "gruneisen_parameter": 1.1, "slope_cm-1_per_GPa": 5.8, "kinetic_energy_and_motion": "S 84%, Mn 15%"}, {"frequency_cm-1": 144, "symmetry": "B", "allowed_in": "Raman and infrared", "gruneisen_parameter": 0.9, "slope_cm-1_per_GPa": 5.0, "kinetic_energy_and_motion": "S 68%, Mn 17%"}, {"frequency_cm-1": 153, "symmetry": "B", "allowed_in": "Raman and infrared", "gruneisen_parameter": 0.7, "slope_cm-1_per_GPa": 4.0, "kinetic_energy_and_motion": "S 71%"}, {"frequency_cm-1": 174, "symmetry": "A", "allowed_in": "Raman and infrared", "gruneisen_parameter": 0.65, "slope_cm-1_per_GPa": 4.5, "kinetic_energy_and_motion": "S 58%, Mn 35%"}, {"frequency_cm-1": 181, "symmetry": "B", "allowed_in": "Raman and infrared", "gruneisen_parameter": 0.74, "slope_cm-1_per_GPa": 5.2, "kinetic_energy_and_motion": "S 52%, Mn 34%"}, {"frequency_cm-1": 182, "symmetry": "A", "allowed_in": "Raman and infrared", "gruneisen_parameter": 0.77, "slope_cm-1_per_GPa": 5.5, "kinetic_energy_and_motion": "S 91%"}, {"frequency_cm-1": 191, "symmetry": "B", "allowed_in": "Raman and infrared", "gruneisen_parameter": 0.19, "slope_cm-1_per_GPa": 1.4, "kinetic_energy_and_motion": "S 56%, Mn 29%"}, {"frequency_cm-1": 214, "symmetry": "A", "allowed_in": "Raman and infrared", "gruneisen_parameter": 0.59, "slope_cm-1_per_GPa": 5.0, "kinetic_energy_and_motion": "S 89%"}, {"frequency_cm-1": 223, "symmetry": "B", "allowed_in": "Raman and infrared", "gruneisen_parameter": 0.19, "slope_cm-1_per_GPa": 1.6, "kinetic_energy_and_motion": "S 75%, P 15%"}, {"frequency_cm-1": 237, "symmetry": "A", "allowed_in": "Raman and infrared", "gruneisen_parameter": 0.85, "slope_cm-1_per_GPa": 8.0, "kinetic_energy_and_motion": "S 95%"}, {"frequency_cm-1": 244, "symmetry": "B", "allowed_in": "Raman and infrared", "gruneisen_parameter": 0.16, "slope_cm-1_per_GPa": 1.5, "kinetic_energy_and_motion": "S 78%, P 19%"}, {"frequency_cm-1": 253, "symmetry": "A", "allowed_in": "Raman and infrared", "gruneisen_parameter": 0.65, "slope_cm-1_per_GPa": 6.5, "kinetic_energy_and_motion": "S 90%"}, {"frequency_cm-1": 268, "symmetry": "B", "allowed_in": "Raman and infrared", "gruneisen_parameter": 0.23, "slope_cm-1_per_GPa": 2.4, "kinetic_energy_and_motion": "S 73%, P 16%"}, {"frequency_cm-1": 271, "symmetry": "A", "allowed_in": "Raman and infrared", "gruneisen_parameter": 0.13, "slope_cm-1_per_GPa": 1.4, "kinetic_energy_and_motion": "S 80%, P 20%"}, {"frequency_cm-1": 323, "symmetry": "B", "allowed_in": "Raman and infrared", "gruneisen_parameter": 0.3, "slope_cm-1_per_GPa": 3.9, "kinetic_energy_and_motion": "S 59%, Mn 34%"}, {"frequency_cm-1": 369, "symmetry": "A", "allowed_in": "Raman and infrared", "gruneisen_parameter": 0.15, "slope_cm-1_per_GPa": 2.2, "kinetic_energy_and_motion": "S 82%, P 18%"}, {"frequency_cm-1": 439, "symmetry": "B", "allowed_in": "Raman and infrared", "gruneisen_parameter": 0.14, "slope_cm-1_per_GPa": 2.4, "kinetic_energy_and_motion": "S 74%, P 25%; stretches P–S"}, {"frequency_cm-1": 536, "symmetry": "A", "allowed_in": "Raman and infrared", "gruneisen_parameter": 0.1, "slope_cm-1_per_GPa": 2.1, "kinetic_energy_and_motion": "P 67%, S 33%; stretches P–S"}, {"frequency_cm-1": 544, "symmetry": "B", "allowed_in": "Raman and infrared", "gruneisen_parameter": 0.12, "slope_cm-1_per_GPa": 2.5, "kinetic_energy_and_motion": "P 59%, S 41%; stretches P–S"}, {"frequency_cm-1": 557, "symmetry": "B", "allowed_in": "Raman and infrared", "gruneisen_parameter": 0.13, "slope_cm-1_per_GPa": 2.9, "kinetic_energy_and_motion": "P 63%, S 37%; stretches P–S"}, {"frequency_cm-1": 567, "symmetry": "A", "allowed_in": "Raman and infrared", "gruneisen_parameter": 0.13, "slope_cm-1_per_GPa": 3.0, "kinetic_energy_and_motion": "P 67%, S 33%; stretches P–S"}, {"frequency_cm-1": 574, "symmetry": "A", "allowed_in": "Raman and infrared", "gruneisen_parameter": 0.17, "slope_cm-1_per_GPa": 3.9, "kinetic_energy_and_motion": "P 67%, S 33%; stretches P–S"}], "bulk_modulus_GPa": 25, "percent_change_of_axes_for_1_percent_of_volume": {"a": 0.13, "b": 0.16, "c": 0.65}}, "ground_state": {"method": "r²SCAN+rVV10", "program": "dft", "energy_above_hull_meV_per_atom": 9, "magnetic_order": "antiferromagnetic"}, "notes_on_the_results": {"notes": ["Its harmonic spectrum, by frozen waves, has a mode of 25i cm⁻¹ at q = (0, 0, 1/2), so the crystal may distort at 0 K, and all of this is for the undistorted structure. r²SCAN can invent an imaginary mode in a magnetic metal: in our test it gave a stable ferromagnet (hcp Co) a large one, in two programs.", "The remaining notes are on the crystal's structure and ground state.", "Calculated moments can open a gap as narrow as this crystal's in one that is really a metal, as r²SCAN's do in TaSe₂, though a real gap may also be wider."]}, "run_times": {"this_property": ["r²SCAN+rVV10 relaxation in a fixed cell, 7 runs (20 atoms, 120 k-points, spin-polarised): from 41 s (2 steps) to 2.0 min (7 steps) on 16 vCPUs (AMD EPYC), summing to 9.0 min.", "r²SCAN+rVV10 finite-difference Γ-point phonons with their ground state, 3 runs (20 atoms, 252 k-points, spin-polarised): 2.5 to 3.9 h each on 16 vCPUs (Intel Xeon), summing to 9.9 h.", "Together these used 160 vCPU-hours."]}}